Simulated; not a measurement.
{"formula": "Ca2SeS", "space_group": "R-3m", "property": "phonon spectrum", "method": {"name": "harmonic phonons by finite displacements in r²SCAN", "program": "The DFT code for the forces and phonopy 4.13 for the interpolation, with our own scripts for the force constants and sums", "known_error": "In our tests of r²SCAN on insulators without moments, the highest optical frequency at Γ, without any longitudinal shift, was typically 1.3% from the measured one (91 crystals) and the entropy at 298 K 1.2% (62), with nine in ten within about 6 and 4%, but one soft polar mode was 30% too low."}, "notes": ["The force constants are from frozen waves at 8 distinct wavevectors, on a superlattice that is at least 16 Å across.", "The LO–TO splitting is from Born charges and ε∞ found by perturbation theory with r²SCAN.", "The optical frequencies at Γ are without the shift of the longitudinal modes.", "The sums over the modes are given whether or not the crystal survives to each temperature, and leave out anharmonicity and thermal expansion.", "An instability between the calculated wavevectors could be missed, as could a weak one to a uniform strain.", "The Debye temperature is that of a Debye spectrum with the same mean frequency, and can lie far from the usual one, which rests on the sound waves.", "The dispersion's lines are in the reciprocal axes of the conventional cell, and run from Γ up to the wave that doubles the primitive cell. A point with * is interpolated, which is least sure for the lowest branches, and can make a real mode imaginary. At ζ = 0 the longitudinal modes have their shift for that direction.", "Wavevectors q are in the reciprocal axes of the conventional cell.", "The remaining notes are on the crystal's structure and ground state.", "The gap in r²SCAN is typically 20 to 30% too narrow, by our tests."], "structure": {"cell": {"a": 4.11, "c": 20.158}, "sites": [["Ca", "6c", 0, 0, 0.2471], ["Se", "3a", 0, 0, 0], ["S", "3b", 0, 0, 0.5]], "relaxed_in": "r²SCAN", "starting_structure": "a calculated one from the Alexandria database"}, "values": {"has_imaginary_modes": false, "highest_frequency_cm-1": 319, "optical_frequencies_at_gamma_cm-1": [150, 150, 158, 158, 182, 211, 211, 235, 267], "highest_longitudinal_frequency_at_gamma_cm-1": 318, "frequencies_at_zone_boundary_cm-1": {"q = (0, 0, 3/2)": [78, 78, 100, 100, 115, 151, 178, 178, 212, 212, 275, 319], "q = (0, 1/2, 1)": [98, 99, 133, 158, 158, 160, 174, 197, 215, 222, 244, 268], "q = (1/2, 0, 1/2)": [102, 125, 135, 140, 164, 179, 189, 197, 211, 223, 230, 254]}, "dispersion_cm-1": {"(ζ, 0, 0)": {"ζ = 0": [0, 0, 0, 150, 153, 158, 158, 182, 211, 235, 267, 311], "ζ = 3/8*": [96, 115, 133, 136, 157, 180, 186, 189, 211, 221, 226, 279], "ζ = 3/4": [75, 76, 110, 146, 161, 164, 177, 205, 214, 215, 252, 260], "ζ = 9/8*": [63, 76, 102, 111, 131, 170, 178, 182, 210, 216, 268, 303], "ζ = 3/2": [98, 99, 133, 158, 158, 160, 174, 197, 215, 222, 244, 268]}, "(ζ, ζ, 0)": {"ζ = 0": [0, 0, 0, 150, 153, 158, 158, 182, 211, 235, 267, 311], "ζ = 1/6*": [81, 99, 122, 141, 159, 169, 183, 188, 216, 221, 229, 289], "ζ = 1/4": [109, 121, 127, 153, 174, 177, 187, 189, 219, 222, 224, 258], "ζ = 1/3*": [118, 126, 130, 158, 175, 179, 184, 207, 218, 220, 232, 233], "ζ = 1/2": [98, 99, 133, 158, 158, 160, 174, 197, 215, 222, 244, 268]}, "(0, 0, ζ)": {"ζ = 0": [0, 0, 0, 150, 150, 158, 158, 203, 211, 211, 267, 318], "ζ = 3/8*": [24, 24, 35, 140, 140, 165, 165, 198, 211, 211, 269, 318], "ζ = 3/4*": [46, 46, 68, 126, 126, 172, 172, 184, 211, 211, 272, 319], "ζ = 9/8*": [67, 67, 98, 110, 110, 164, 177, 177, 212, 212, 274, 319], "ζ = 3/2": [78, 78, 100, 100, 115, 151, 178, 178, 212, 212, 275, 319]}}, "density_of_states": {"bin_width_cm-1": 20, "percent_of_modes": [0, 0, 1, 2, 6, 10, 9, 9, 15, 13, 13, 11, 4, 3, 2, 1]}, "mean_frequency_cm-1": 175, "mean_frequency_by_element_cm-1": {"Ca": 180, "Se": 133, "S": 207}, "debye_temperature_of_the_mean_frequency_K": 336, "widest_gap_cm-1": 0, "zero_point_energy_meV_per_atom": 32.6, "vibrational_free_energy_meV_per_atom": {"50 K": 32, "100 K": 29, "200 K": 13, "298 K": -15, "600 K": -142, "1000 K": -370}, "vibrational_entropy_J_per_K_mol_atoms": {"50 K": 2.1, "100 K": 9.2, "200 K": 22.3, "298 K": 31.3, "600 K": 48.2, "1000 K": 60.8}, "isochoric_heat_capacity_J_per_K_mol_atoms": {"50 K": 5.6, "100 K": 15.1, "200 K": 21.7, "298 K": 23.4, "600 K": 24.5, "1000 K": 24.8}, "isochoric_specific_heat_at_298_K_J_per_g_K": 0.489, "mean_on_site_force_constant_N_per_m": {"Ca": 83, "Se": 91, "S": 85}, "rms_displacement_along_one_axis_at_298_K_Å": {"Ca": 0.092, "Se": 0.087, "S": 0.089}, "rms_displacement_along_one_axis_at_0_K_Å": {"Ca": 0.051, "Se": 0.042, "S": 0.053}, "rms_displacement_by_axis_at_298_K_Å": {"Ca": {"c": 0.092, "perpendicular to c": 0.092}, "Se": {"c": 0.087, "perpendicular to c": 0.087}, "S": {"c": 0.089, "perpendicular to c": 0.089}}}, "ground_state": {"method": "r²SCAN", "program": "dft", "energy_above_hull_meV_per_atom": 7, "magnetic_order": "none"}, "notes_on_the_results": {"notes": ["The zone's boundary is listed only where a wave doubles the cell. The softest mode there has 70% of its kinetic energy on Se and 30% on Ca, and moves the atoms mostly perpendicular to c. Se moves furthest.", "The spectrum has no gap wider than 6 cm⁻¹."]}, "run_times": {"this_property": ["r²SCAN single point, 19 runs: from 7 s (4 atoms, 256 k-points) to 28 s (8 atoms, 128 k-points) on 4 vCPUs (AMD EPYC), summing to 6.6 min.", "r²SCAN single point, 15 runs (16 atoms, 64 k-points): 10 to 16 s each on 16 vCPUs (AMD EPYC), summing to 3.2 min.", "r²SCAN DFPT permittivity and Born charges with their ground state (4 atoms, 108 k-points, further k-points of its own for the field's response): 16 s on 4 vCPUs (AMD EPYC).", "phonopy, phonon spectrum and thermal properties from given force constants (4 atoms): 2 s on 4 vCPUs (Intel Xeon).", "phonopy, phonon density of states from given force constants (4 atoms): 3 s on 4 vCPUs (Intel Xeon).", "phonopy, phonon dispersion from given force constants (4 atoms): 2 s on 4 vCPUs (Intel Xeon).", "Together these used 79 vCPU-minutes."]}}